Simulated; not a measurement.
{"formula": "CaPd5As2", "space_group": "Immm", "property": "electron–phonon coupling and superconductivity", "method": {"name": "Harmonic phonons and their coupling to the electrons by linear response in r²SCAN, without spin–orbit coupling, and then the isotropic Eliashberg equations, with an assumed μ* of 0.13, the conventional value (arXiv:cond-mat/9604124), which we take at the phonons' root mean square energy", "program": "dft", "known_error": "In our tests on 39 superconductors it gave 0.3 to 5.5 times the measured transition temperature, and typically 1.3 times, on 20 its λ was typically 1.5 times the value inferred from experiment, and a few metals that hardly superconduct, or don't, got transitions of up to 12 K."}, "notes": ["The mesh of phonons stands for a supercell 12 Å wide. The electrons' smearing of 0.4 eV, with which the phonons were calculated, can hide a weak charge-density wave. For the sums over the Fermi surface, the phonons and their coupling were interpolated onto a much denser mesh.", "Our own script gets the gap at 0 K, which is Δ and not 2Δ, from the isotropic transition by Mitrović's fit, the coherence length from that gap, and the penetration depth from λ and the plasma energy, as means over directions for a crystal without defects."], "caution": "Some of these results are doubtful; see the notes after them.", "structure": {"cell": {"a": 4.053, "b": 7.219, "c": 9.563}, "sites": [["Ca", "2a", 0, 0, 0], ["Pd", "2d", 0.5, 0, 0.5], ["Pd", "8l", 0, 0.1929, 0.3501], ["As", "4j", 0.5, 0, 0.2472]], "relaxed_in": "r²SCAN", "starting_structure": "a calculated one from the Alexandria database"}, "values": {"electron_phonon_coupling_lambda": 0.9, "lambda_by_the_element_that_moves": {"Ca": 0.08, "Pd": 0.67, "As": 0.15}, "three_lowest_branches_share_of_lambda_percent": 31, "most_strongly_coupled_share_of_the_zone_that_gives_half_of_lambda_percent": 43, "superconducting_temperature_K": 5.6, "superconducting_temperature_at_other_mu_star_K": {"0.10": 6.9, "0.16": 4.4}, "superconducting_temperature_anisotropic_K": 6.4, "superconducting_temperature_by_mcmillans_formula_K": 5.9, "superconducting_temperature_by_allen_and_dynes_formula_K": 6.2, "superconducting_gap_meV": 0.91, "gap_spread_percent": 44, "london_penetration_depth_nm": 81, "coherence_length_nm": 38, "sommerfeld_coefficient_with_phonon_enhancement_mJ_per_K2_per_mol_of_formula_units": 27, "states_of_both_spins_at_fermi_level_per_eV_per_atom": 0.76, "plasma_energy_eV": 3.4, "root_mean_square_fermi_speed_1e6_m_per_s": 0.31, "coupling_weighted_logarithmic_mean_phonon_energy_meV": 10, "coupling_weighted_root_mean_square_phonon_energy_meV": 13, "lambda_times_mean_square_phonon_energy_meV2": 150, "phonon_energy_below_which_half_of_lambda_lies_meV": 9.6, "highest_phonon_energy_meV": 33}, "ground_state": {"method": "r²SCAN", "program": "dft", "energy_above_hull_meV_per_atom": 33, "magnetic_order": "none"}, "notes_on_the_results": {"notes": ["The density of states is averaged over much less than 0.1 eV, and a mean over that range differs from it.", "The anisotropic transition temperature is from equations that let the gap vary over the Fermi surface, and follow the density of states away from the Fermi level. At a quarter of that temperature, the middle 90% of the states at the Fermi level have gaps of 0.77 to 1.21 meV, a spread of 44% of their mean.", "With an eighth of the points on the mesh for the Fermi surface, λ comes out within 1%, and the transition within 0.1 K. The full mesh's density of states is within 3% of the converged one. The phonons' own mesh wasn't refined. At q = (0.5, 0, 0.5) and q = (0.5, 0.5, 0) in the reciprocal axes of the cell that is given, where a distortion would double the primitive cell, the phonons are merely interpolated, so an instability there could be missed.", "The Fermi level lies on a narrow peak, where the density of states is 40% above its mean over about 0.2 eV either way. The smeared phonons don't feel that peak, and scattering would wash it out, so λ may be too high. Spin fluctuations are left out, and if they are strong here they would lower the transition, or remove it."]}, "run_times": {"this_property": ["r²SCAN single point, 2 runs (8 atoms): 9 s (72 k-points) and 24 s (720 k-points) on 4 vCPUs (Intel Xeon).", "r²SCAN relaxation (8 atoms, 288 k-points, 2 steps): 5 s on 16 vCPUs (Intel Xeon).", "r²SCAN DFPT electron–phonon coupling with its ground state, Boltzmann resistivity and Eliashberg equations (8 atoms, 324 k-points, 12-point q-mesh, 6,144-point fine k- and q-mesh): 32 min on 60 vCPUs (Intel Xeon).", "Together these used 32 vCPU-hours."]}}